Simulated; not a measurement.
{"material": "HfO2 with Lu on 6.25% of the cation sites and compensating vacancies on 1.56% of the O sites, as a (111) film at 0% biaxial strain", "series": ["HfO2 with 2 X on cation sites and 1 anion vacancy, in a cell of 32 formula units, as a (111) film at 0% strain: the element X changes", "Fluorite oxides with 2 Lu on cation sites and 1 anion vacancy, in a cell of 32 formula units, as a (111) film at 0% strain: the host changes", "HfO2 with 2 Lu on cation sites and 1 anion vacancy, in a cell of 32 formula units, as a (111) film: the strain changes"], "method": "Plane-wave PAW DFT in our DFT code, with static nuclei, in a neutral periodic cell of 32 formula units, Hf30Lu2O63. Structures were searched with the learned potential PET-MAD, which also proposed the steps, and relaxed on r²SCAN+rVV10's forces at the k-point (¼, ¼, ¼). Values in r²SCAN, PBEsol and LDA are each relaxed again in that functional, on its own lattice, and HSE06's are single points on the r²SCAN+rVV10 structures. Energies, gaps and charges are taken on four k-points that include Γ, after a search for lower electronic states, which also tries spin in the main method, and in the others if the gap is narrow. A gap is between the last filled and the first empty level there, a defect's included. The smooth cutoff is centred at 570 eV, or 510 eV in HSE06. The film is a bulk cell with no surfaces, whose plane is held at this strain from the same composition's stress-free polar phase (positive is tensile). It can stretch and shear out of that plane. The polar phase's long axis is a, its polar and spacer layers alternate along b, and its polar axis is c. Space groups are those of the pure oxides. Each phase was tested for a plateau by relaxing its atoms further, towards 0.001 eV/Å, and then its cell if they moved, and any fall of over 0.5 meV per formula unit was kept. The cations are in one fixed quasi-random arrangement. Coordinations are Hoppe's effective ones, with their weighted bond lengths. PET-MAD tried each compensating vacancy or guest anion on each site in turn, separately in each stress-free phase. The search for the tetragonal phase leans against forms in which Hf and Zr lose their eighth bond, and of two searches for a sevenfold phase, one that keeps it whole is preferred to one that half collapses. Each rival phase is clamped to the same plane, in the lowest of the orientations that fit it best. The polar phase has the film's named orientation, and is listed again in its own lowest one, which is the fair match for its rivals. Lattices are in the first one's axes. The orientations that are tried follow the pure phase's shape and symmetry, so with dopants or vacancies an untried one can lie lower. The other methods keep the main one's orientations, which needn't be their lowest, as the functionals differ in how far they favour a denser one. A phase that wasn't found may last in an orientation that fits less well. Two cells' levels are lined up by the mean electrostatic potential at their O atoms. There is no vibrational, surface or interface energy.", "known_errors": ["The checks against measurements give mean differences, for r²SCAN+rVV10 unless another method is named. Our marks were set beforehand. A value's is in brackets, and changes between compositions or stresses have to be within 50% of their size, with 80% going the right way.", "The polar phase's lattice constants, against measured ones of HfO2 with Ce, Y or Zr and of ZrO2: 0.6% off on 16 values (mark 1%). This met our marks.", "The HSE06 gap, against a film of Hf0.5Zr0.5O2: 6% too high on 1 value (mark 10%). This met our marks.", "The tetragonal phase's energy over the monoclinic's at 0 K, against the heats of that change in hot HfO2 and ZrO2: 28% too high on 2 values (mark 30%); the change is 98% off. This missed our marks.", "Whether the dopants with which one lab found a high remanent polarisation (Y, La, Sr, Ba, Nd, Sm and Er) favour polar over monoclinic HfO2, at 6.25%, more than those with a low one (Al, Ga, In, Mg, Co and Ni): 42 of 42 pairs go the right way. This met our marks. The order within either group wasn't tested.", "Which way HfO2's phases move with more Y, Sr, Ba, Mg or Ce, against experiment: 5 of 6 go the right way. This met our marks. The wrong one is Mg's.", "Other dopants weren't checked, nor the effects of vacancies or strain.", "VASP's r²SCAN+rVV10 differs by 6% on 23 energies (of 36 meV per formula unit on average).", "In undoped crystals, on 33 energies (of 47 meV per formula unit on average), the differences from the RPA are 6% for r²SCAN+rVV10, 33% for r²SCAN, 13% for PBEsol, 35% for LDA and 50% for HSE06.", "A doped cell's stress-free phases are searched twice, the second time harder. So a lower form may remain.", "Another quasi-random arrangement of the dopants changed 84 energies between phases by 24% on average, and 28 meV per formula unit at most."], "doubts": ["Some of these results are doubtful; see the notes after them."], "energy_over_the_polar_phase_meV_per_formula_unit": {"monoclinic (P2₁/c)": {"r²SCAN+rVV10": 49.0, "r²SCAN": 29.0, "PBEsol": 38.5, "HSE06": 15.0, "methods_agree_on_the_sign": "yes among these, but there is no value in LDA"}, "antipolar orthorhombic (Pbca)": {"r²SCAN+rVV10": -15.3, "r²SCAN": -11.9, "PBEsol": -12.6, "LDA": -14.3, "HSE06": -10.0, "methods_agree_on_the_sign": "yes"}, "tetragonal (P4₂/nmc)": {"r²SCAN+rVV10": 45.8, "r²SCAN": 47.5, "PBEsol": 42.4, "LDA": 34.9, "HSE06": 43.6, "methods_agree_on_the_sign": "yes"}, "best-oriented polar": {"r²SCAN+rVV10": 0.0, "r²SCAN": 0.0, "PBEsol": 0.0, "LDA": 0.0, "HSE06": 0.0, "methods_agree_on_the_sign": "too close to tell"}}, "lowest_of_these": {"r²SCAN+rVV10": "antipolar", "r²SCAN": "antipolar", "PBEsol": "antipolar", "LDA": "antipolar", "HSE06": "antipolar"}, "changes": {"from": "HfO2 with Lu on 6.25% of the cation sites and compensating vacancies on 1.56% of the O sites, stress-free", "the monoclinic (P2₁/c) phase's energy over that of the polar phase in the film's named orientation, in meV per formula unit": {"r²SCAN+rVV10": 87.7, "r²SCAN": 84.4, "PBEsol": 93.0, "HSE06": 78.2, "methods_agree_on_the_sign": "yes among these, but there is no value in LDA"}, "the antipolar orthorhombic (Pbca) phase's energy over that of the polar phase in the film's named orientation, in meV per formula unit": {"r²SCAN+rVV10": 0.0, "r²SCAN": 0.0, "PBEsol": 0.0, "LDA": 0.0, "HSE06": -0.7, "methods_agree_on_the_sign": "too close to tell"}, "the tetragonal (P4₂/nmc) phase's energy over that of the polar phase in the film's named orientation, in meV per formula unit": {"r²SCAN+rVV10": -0.1, "r²SCAN": -0.5, "PBEsol": -0.7, "LDA": 3.0, "HSE06": -0.2, "methods_agree_on_the_sign": "too close to tell", "note": "The other case's record lists a doubt on this."}, "the polar phase's gap, in eV": {"r²SCAN+rVV10": 0.0, "r²SCAN": 0.01, "PBEsol": 0.0, "LDA": 0.01, "HSE06": 0.0, "methods_agree_on_the_sign": "too close to tell"}, "the polar phase's last filled and first empty levels, in eV": {"HSE06": [0.0, 0.0]}}, "phases": {"polar orthorhombic (Pca2₁)": {"search": "PET-MAD relaxed 17 starts, of which 17 kept this phase, and r²SCAN+rVV10 refined 1.", "r²SCAN+rVV10": {"a_b_c_A": [5.234, 5.029, 5.074], "volume_per_cation_site_A3": 33.39, "by_element": {"Lu": {"coordination": 6.3, "bond_A": 2.215, "bader_charge_e": 2.21}, "Hf": {"coordination": 6.7, "bond_A": 2.129, "bader_charge_e": 2.73}, "O": {"coordination": 3.4, "bond_A": 2.132, "bader_charge_e": -1.37}}, "mean_anion_shifts_from_fluorite_A": {"tetragonal_along_a": 0.341, "polar_along_c": 0.273, "antipolar_along_c": 0.272}, "mean_stress_in_the_plane_GPa": 0.2, "rms_shift_from_the_pure_phase_A": 0.08}, "r²SCAN": {"a_b_c_A": [5.25, 5.041, 5.09]}, "PBEsol": {"a_b_c_A": [5.232, 5.028, 5.073]}, "LDA": {"a_b_c_A": [5.184, 4.987, 5.028]}, "gap_eV": {"r²SCAN+rVV10": 3.81, "r²SCAN": 3.91, "PBEsol": 3.42, "LDA": 3.37, "HSE06": 4.96}, "lowest_sites_found": [{"what": "anion vacancy", "bonded_sites": ["Hf", "Hf", "Lu"], "nearest_dopant_A": 2.0}]}, "monoclinic (P2₁/c)": {"search": "PET-MAD relaxed 18 starts, of which 18 kept this phase, and r²SCAN+rVV10 refined 2.", "r²SCAN+rVV10": {"a_b_c_A": [5.064, 5.167, 5.38], "angles_deg": [85.2, 88.4, 90.4], "volume_per_cation_site_A3": 35.05, "by_element": {"Lu": {"coordination": 5.9, "bond_A": 2.199, "bader_charge_e": 2.21}, "Hf": {"coordination": 6.2, "bond_A": 2.114, "bader_charge_e": 2.73}, "O": {"coordination": 3.2, "bond_A": 2.121, "bader_charge_e": -1.37}}, "mean_stress_in_the_plane_GPa": 3.1}, "r²SCAN": {"a_b_c_A": [5.075, 5.182, 5.406], "angles_deg": [85.0, 88.4, 90.4]}, "PBEsol": {"a_b_c_A": [5.065, 5.168, 5.384], "angles_deg": [85.1, 88.4, 90.4]}, "gap_eV": {"r²SCAN+rVV10": 4.11, "r²SCAN": 4.19, "PBEsol": 3.7, "HSE06": 5.3}, "last_filled_and_first_empty_levels'_shifts_from_the_polar_phase_eV": {"HSE06": [-0.1, 0.24]}, "lowest_sites_found": [{"what": "anion vacancy", "bonded_sites": ["Hf", "Hf", "Lu"], "nearest_dopant_A": 2.1}]}, "antipolar orthorhombic (Pbca)": {"search": "PET-MAD relaxed 20 starts, of which 20 kept this phase, and r²SCAN+rVV10 refined 2.", "r²SCAN+rVV10": {"a_b_c_A": [5.228, 5.008, 5.076], "angles_deg": [90.1, 90.0, 90.4], "volume_per_cation_site_A3": 33.22, "by_element": {"Lu": {"coordination": 6.4, "bond_A": 2.215, "bader_charge_e": 2.2}, "Hf": {"coordination": 6.8, "bond_A": 2.132, "bader_charge_e": 2.73}, "O": {"coordination": 3.4, "bond_A": 2.134, "bader_charge_e": -1.37}}, "mean_stress_in_the_plane_GPa": 0.6}, "r²SCAN": {"a_b_c_A": [5.24, 5.022, 5.091], "angles_deg": [90.1, 90.1, 90.4]}, "PBEsol": {"a_b_c_A": [5.226, 5.007, 5.074], "angles_deg": [90.1, 90.0, 90.3]}, "LDA": {"a_b_c_A": [5.182, 4.965, 5.029], "angles_deg": [90.2, 90.0, 90.3]}, "gap_eV": {"r²SCAN+rVV10": 3.91, "r²SCAN": 4.03, "PBEsol": 3.53, "LDA": 3.46, "HSE06": 5.08}, "last_filled_and_first_empty_levels'_shifts_from_the_polar_phase_eV": {"HSE06": [-0.1, 0.02]}, "lowest_sites_found": [{"what": "anion vacancy", "bonded_sites": ["Hf", "Hf", "Lu"], "nearest_dopant_A": 2.0}]}, "tetragonal (P4₂/nmc)": {"search": "PET-MAD relaxed 27 starts, of which 27 kept this phase, and r²SCAN+rVV10 refined 4.", "r²SCAN+rVV10": {"a_b_c_A": [5.073, 5.064, 5.159], "angles_deg": [88.6, 90.8, 91.5], "volume_per_cation_site_A3": 33.11, "by_element": {"Lu": {"coordination": 7.4, "bond_A": 2.279, "bader_charge_e": 2.24}, "Hf": {"coordination": 6.6, "bond_A": 2.132, "bader_charge_e": 2.73}, "O": {"coordination": 3.4, "bond_A": 2.139, "bader_charge_e": -1.37}}, "mean_stress_in_the_plane_GPa": -0.6, "rms_shift_from_the_pure_phase_A": 0.18, "share_of_Hf_and_Zr_with_eight_bonds_of_those_that_vacancies_allow": 0.76}, "r²SCAN": {"a_b_c_A": [5.087, 5.081, 5.191], "angles_deg": [88.4, 90.7, 91.5]}, "PBEsol": {"a_b_c_A": [5.07, 5.063, 5.155], "angles_deg": [88.6, 90.9, 91.5]}, "LDA": {"a_b_c_A": [5.031, 5.02, 5.091], "angles_deg": [88.8, 91.0, 91.5]}, "gap_eV": {"r²SCAN+rVV10": 4.9, "r²SCAN": 4.91, "PBEsol": 4.35, "LDA": 4.27, "HSE06": 6.04}, "last_filled_and_first_empty_levels'_shifts_from_the_polar_phase_eV": {"HSE06": [-0.05, 1.03]}, "lowest_sites_found": [{"what": "anion vacancy", "bonded_sites": ["Hf", "Hf", "Hf", "Hf"], "nearest_dopant_A": 4.1}]}, "non-polar orthorhombic (Pbcn)": {"search": "PET-MAD relaxed 3 starts, of which 0 kept this phase, and r²SCAN+rVV10 refined 1.", "not_found": "In r²SCAN+rVV10 it relaxed to a structure nearer to the polar phase. It ended 0.33 Å rms from the pure polar phase, with 8 atoms over 0.7 Å from its sites, and 40% of the way to the monoclinic phase. That end lies at +45.6 meV per formula unit from the polar phase."}, "best-oriented polar": {"search": "PET-MAD relaxed 21 starts, of which 21 kept this phase, and r²SCAN+rVV10 refined 2.", "r²SCAN+rVV10": {"a_b_c_A": [5.234, 5.029, 5.074], "volume_per_cation_site_A3": 33.39, "by_element": {"Lu": {"coordination": 6.3, "bond_A": 2.215, "bader_charge_e": 2.21}, "Hf": {"coordination": 6.7, "bond_A": 2.129, "bader_charge_e": 2.73}, "O": {"coordination": 3.4, "bond_A": 2.132, "bader_charge_e": -1.37}}, "mean_stress_in_the_plane_GPa": 0.2}, "r²SCAN": {"a_b_c_A": [5.25, 5.041, 5.09]}, "PBEsol": {"a_b_c_A": [5.232, 5.028, 5.073]}, "LDA": {"a_b_c_A": [5.184, 4.987, 5.028]}, "gap_eV": {"r²SCAN+rVV10": 3.81, "r²SCAN": 3.91, "PBEsol": 3.42, "LDA": 3.37, "HSE06": 4.96}, "last_filled_and_first_empty_levels'_shifts_from_the_polar_phase_eV": {"HSE06": [0.0, 0.0]}}}, "r²SCAN+rVV10_structure_of_the_polar_phase": {"cell_A": [[10.469, -0.001, 0.014], [-0.008, 10.057, 0.014], [-0.008, -0.001, 10.148]], "fractional_positions": {"Lu": "0.0136 0.0056 0.0020; 0.2301 0.5196 0.2579", "Hf": "0.0161 0.0093 0.4981; 0.9833 0.2434 0.2489; 0.9817 0.2411 0.7500; 0.0169 0.5090 0.0006; 0.0158 0.5090 0.5026; 0.9832 0.7426 0.2492; 0.9826 0.7402 0.7506; 0.2335 0.0122 0.2522; 0.2315 0.0052 0.7461; 0.2593 0.2317 0.9819; 0.2650 0.2411 0.5014; 0.2334 0.5086 0.7495; 0.2655 0.7421 0.9984; 0.2664 0.7442 0.5023; 0.5164 0.0082 0.0029; 0.5174 0.0058 0.5032; 0.5013 0.2354 0.2590; 0.4852 0.2409 0.7510; 0.5138 0.5095 0.9972; 0.5138 0.5119 0.4970; 0.4833 0.7430 0.2489; 0.4840 0.7408 0.7505; 0.7394 0.0069 0.2501; 0.7339 0.0082 0.7519; 0.7667 0.2423 0.0001; 0.7685 0.2420 0.5017; 0.7321 0.5113 0.2492; 0.7322 0.5084 0.7484; 0.7672 0.7387 0.9966; 0.7667 0.7418 0.5003", "O": "0.1413 0.1521 0.1260; 0.1178 0.1488 0.3742; 0.1314 0.1443 0.6223; 0.1207 0.1473 0.8671; 0.0725 0.4053 0.1756; 0.1792 0.4095 0.4414; 0.0642 0.4117 0.6851; 0.1867 0.4109 0.9345; 0.1262 0.6557 0.1224; 0.1148 0.6499 0.3785; 0.1339 0.6445 0.6257; 0.1168 0.6412 0.8735; 0.0680 0.9147 0.1965; 0.1877 0.9162 0.4351; 0.0655 0.9085 0.6777; 0.1874 0.9062 0.9224; 0.3839 0.1383 0.1259; 0.3717 0.1077 0.3747; 0.3845 0.1069 0.6244; 0.3678 0.0987 0.8731; 0.4210 0.3504 0.4098; 0.3159 0.3376 0.6813; 0.4280 0.3406 0.9304; 0.3832 0.6068 0.1238; 0.3710 0.6157 0.3798; 0.3826 0.6039 0.6263; 0.3665 0.6061 0.8740; 0.3203 0.8493 0.1742; 0.4340 0.8438 0.4290; 0.3190 0.8394 0.6793; 0.4373 0.8386 0.9312; 0.6379 0.1434 0.1281; 0.6220 0.1420 0.3801; 0.6346 0.1452 0.6281; 0.6135 0.1444 0.8787; 0.5542 0.4086 0.1763; 0.6759 0.4050 0.4243; 0.5646 0.4081 0.6749; 0.6798 0.4085 0.9272; 0.6314 0.6444 0.1244; 0.6168 0.6456 0.3740; 0.6315 0.6439 0.6231; 0.6176 0.6446 0.8732; 0.5655 0.9155 0.1839; 0.6848 0.9096 0.4307; 0.5662 0.9098 0.6811; 0.6822 0.9116 0.9332; 0.8810 0.1116 0.1296; 0.8682 0.1056 0.3771; 0.8834 0.1047 0.6248; 0.8614 0.1106 0.8723; 0.8142 0.3443 0.1801; 0.9309 0.3422 0.4291; 0.8162 0.3413 0.6781; 0.9345 0.3389 0.9315; 0.8809 0.6039 0.1243; 0.8649 0.6048 0.3739; 0.8816 0.6055 0.6248; 0.8657 0.5984 0.8736; 0.8176 0.8404 0.1762; 0.9328 0.8397 0.4313; 0.8144 0.8392 0.6805; 0.9294 0.8304 0.9253"}}, "notes_on_the_results": {"doubts": ["The cell that is listed as the monoclinic phase is strongly distorted, and lies 31% of the way to the tetragonal phase.", "In LDA, the monoclinic phase distorted past our own limits for counting it as that phase. It ended 0.37 Å rms from the pure monoclinic phase, with 7 atoms over 0.7 Å from its sites, and 49% of the way to the polar phase."]}, "run_times": ["one phase's search with PET-MAD, and its r²SCAN+rVV10 relaxations in our DFT code, 10 runs (95 atoms): 421 to 2,477 s each on 8 vCPUs (AMD EPYC).", "tighter r²SCAN+rVV10 relaxations of the phases in our DFT code, 6 runs (95 atoms): 58 to 108 s each on 8 vCPUs (AMD EPYC, AMD EPYC 9755).", "one phase's r²SCAN+rVV10 relaxations in our DFT code as a clamped film, with starts and steps from PET-MAD, 6 runs (95 atoms): 203 to 863 s each on 8 vCPUs (AMD EPYC 9755, Intel Xeon).", "r²SCAN+rVV10 single points in our DFT code, with a search for lower electronic states and Bader charges (95 atoms): 2,792 s on 8 vCPUs (AMD EPYC 9755).", "the phases, bands and saddle relaxed again in r²SCAN, in our DFT code, with steps from PET-MAD (95 atoms): 2,772 s on 8 vCPUs (AMD EPYC 9755).", "tighter r²SCAN relaxations of the phases in our DFT code (95 atoms): 413 s on 8 vCPUs (AMD EPYC 9755).", "r²SCAN single points in our DFT code, with a search for lower electronic states (95 atoms): 1,345 s on 8 vCPUs (AMD EPYC 9755).", "the phases, bands and saddle relaxed again in PBEsol, in our DFT code, with steps from PET-MAD (95 atoms): 2,326 s on 8 vCPUs (AMD EPYC 9755).", "tighter PBEsol relaxations of the phases in our DFT code (95 atoms): 247 s on 8 vCPUs (AMD EPYC 9755).", "PBEsol single points in our DFT code, with a search for lower electronic states (95 atoms): 314 s on 8 vCPUs (AMD EPYC 9755).", "the phases, bands and saddle relaxed again in LDA, in our DFT code, with steps from PET-MAD (95 atoms): 1,824 s on 8 vCPUs (AMD EPYC 9755).", "tighter LDA relaxations of the phases in our DFT code (95 atoms): 310 s on 8 vCPUs (AMD EPYC 9755).", "LDA single points in our DFT code, with a search for lower electronic states (95 atoms): 258 s on 8 vCPUs (AMD EPYC 9755).", "HSE06 single points in our DFT code, with a search for lower electronic states (95 atoms): 84 s on one H100."]}